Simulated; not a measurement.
{"formula": "Ba3SrTe4", "space_group": "Cmmm", "property": "refractive index and optical absorption", "method": {"name": "r²SCAN+rVV10 by independent particles, moved to HSE06's gap, without excitons, local fields, phonons or spin–orbit coupling", "program": "dft", "known_error": "In our tests on 54 crystals with direct gaps over 1.2 eV, it missed the refractive index measured below the gap by 3% on average, while Abbe numbers were about a quarter too high, and absorption near the edge was often only half the measured."}, "notes": ["If p, d or f levels of Te form a band edge, spin–orbit coupling mixes them, which can brighten a weak or forbidden transition, though not one that parity forbids.", "The onsets share the error of HSE06's gap. In our tests on 150 semiconductors to which it gave 1 to 4 eV, HSE06 missed the measured gap by 0.3 eV on average, and was up to about 1 eV too narrow in ionic ones.", "The remaining notes are on the crystal's structure and ground state.", "The gap in r²SCAN+rVV10 is typically 20 to 30% too narrow, by our tests.", "With spin–orbit coupling a gap in r²SCAN+rVV10 is usually too narrow, so it needn't be nearer the real one than the gap without."], "caution": "Some of these results are doubtful; see the notes after them.", "values": {"refractive_index_at_long_wavelengths": 2.33, "electronic_permittivity": 5.44, "refractive_index_at_589_nm": 2.54, "birefringence_at_long_wavelengths": 0.002, "birefringence_at_589_nm": 0.003, "abbe_number": null, "onset_of_direct_absorption_at_1_per_μm_eV": 2.71, "onset_above_band_gap_eV": 0.41, "onset_of_direct_absorption_at_10_per_μm_eV": 2.94, "direct_absorption_at_589_nm_per_μm": 0, "efficiency_of_an_ideal_solar_cell_0.5_μm_thick_by_direct_absorption_percent": 7.9}, "structure": {"cell": {"a": 9.805, "b": 13.864, "c": 4.901}, "sites": [["Ba", "2a", 0, 0, 0], ["Ba", "4f", 0.25, 0.25, 0.5], ["Sr", "2b", 0.5, 0, 0], ["Te", "4h", 0.2585, 0, 0.5], ["Te", "4i", 0, 0.2543, 0]], "relaxed_in": "r²SCAN+rVV10", "starting_structure": "a calculated one from the Alexandria database"}, "ground_state": {"method": "r²SCAN+rVV10", "program": "dft", "energy_above_hull_meV_per_atom": 9, "magnetic_order": "none"}, "notes_on_the_results": {"notes": ["Every transition is moved up by 0.39 eV, which makes the least direct gap 2.31 eV, as in HSE06. That is also its band gap.", "The transition across r²SCAN+rVV10's least direct gap, at Γ, is weak: its Kane energy 2|p|²/m is 0.07 eV, as a mean over polarisations (0.08 along a, 0.00 along b and 0.14 along c). That is summed over the 3 transitions within about 0.03 eV of the lowest. The first transition at that point whose mean Kane energy is 1 eV or more lies 0.47 eV higher.", "Direct absorption that is under 1 per μm, but can still matter in a thick piece, begins at the least direct gap of 2.31 eV.", "The polarisations' onsets lie close together: their spread, from where one reaches 1 per μm to where all do, is 0.05 eV.", "Up to 9 eV, the mean ε₂, smoothed, has a peak of 8.6 at 6.2 eV.", "The mean index rises by 0.2345 from 656 to 486 nm, for an Abbe number of 6.6, which doesn't count, since the crystal absorbs at or near those wavelengths.", "Sunlight (AM1.5G) offers 8.8 mA/cm² above the band gap of 2.31 eV, of which a film 500 nm thick on a mirror, with no reflection at its front, absorbs 4.3. With only the radiative loss of a perfect absorber with that gap, a film's efficiency would be 7.9%.", "Spin–orbit coupling, which is left out, narrows the least direct gap by 0.30 eV, and may move the onsets by as much. The absorption at 589 nm could then be much stronger. A solar cell's efficiency could be far from this one."]}, "run_times": {"this_property": ["HSE06 single point with band energies (8 atoms, 45 k-points, bands at 3 k-points): 26 s on 16 vCPUs (AMD EPYC).", "r²SCAN+rVV10 single point with independent-particle optics, 2 runs (8 atoms, 54 k-points): 25 s (1 k-point for the optics, 39 empty bands) and 7.2 min (76 empty bands) on 4 vCPUs (AMD EPYC).", "Together these used 37 vCPU-minutes."]}}